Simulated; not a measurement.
{"formula": "Li2LaIO6", "space_group": "R-3", "property": "spin–orbit splittings at the band edges", "method": {"name": "r²SCAN with spin–orbit coupling", "program": "dft", "known_error": "In our tests on 11 semiconductors with no atom heavier than tellurium, r²SCAN's split-off energies were typically 5% under the measured ones (in Carrier and Wei, arXiv:cond-mat/0403409), while its gaps are usually too narrow, and its spin splittings have had only one test against measurement (Sakano et al., arXiv:1205.3005)."}, "notes": ["The bands, and so the gap, were made self-consistent with spin–orbit coupling, with no atom moved.", "The crystal has an inversion, which with time reversal keeps every level twofold, so no band's spins are split.", "Coordinates of k are in the reciprocal axes of the conventional cell.", "The remaining notes are on the crystal's structure and ground state.", "The gap in r²SCAN is typically 20 to 30% too narrow, by our tests."], "values": {"r²SCAN_gap_without_the_coupling_eV": 3.74, "r²SCAN_gap_with_the_coupling_eV": 3.75, "valence_top_at": "near k = (0.34, 0.1, 0.55)", "conduction_bottom_at": "zone-boundary point k = (0, 0.5, 1)", "valence_spin_splitting_meV": 0, "valence_spin_splitting_coefficient_α_eV_Å": 0, "conduction_spin_splitting_meV": 0, "conduction_spin_splitting_coefficient_α_eV_Å": 0}, "structure": {"cell": {"a": 5.167, "c": 16.291}, "sites": [["Li", "6c", 0, 0, 0.1924], ["La", "3a", 0, 0, 0], ["I", "3b", 0, 0, 0.5], ["O", "18f", 0.0093, 0.3035, 0.5657]], "relaxed_in": "r²SCAN", "starting_structure": "a calculated one from the Alexandria database"}, "ground_state": {"method": "r²SCAN", "program": "dft", "energy_above_hull_meV_per_atom": 0, "magnetic_order": "none"}, "notes_on_the_results": {"notes": ["Without the coupling, neither edge is a threefold level that lies clear of the other bands, so no split-off energy is given."]}, "run_times": {"this_property": ["r²SCAN+SOC single point with band energies (10 atoms, 81 k-points, with a search for the band edges over many further k-points): 6 s on 16 vCPUs (AMD EPYC)."]}}